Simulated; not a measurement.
{"material": "amorphous SiO₂/largely crystalline HfO₂ with an oxide layer of V, at 10.9×10¹⁴ cations/cm²", "family": "thinner and thicker dipole layers between amorphous silica and largely crystalline hafnia", "design": {"dopant": "V", "codopant": null, "share": 50, "cations": 12}, "added_cations_1e14_per_cm2": {"V": 10.88}, "method": "Learned potentials made this structure. NEP89 quenched the two films, and PET-MAD relaxed them, and then, with every mass set to 25 u, melted the middle of the stack at 5000 K, held it at 3200 K for 4.5 ps, cooled it to 1400 K in 9 ps and then to 100 K, and relaxed it. r²SCAN at 500 eV (PAW, Γ point, dipole correction) then relaxed it for up to 12 steps, towards 0.12 eV/Å. Atoms tagged 0 stayed where the potentials put them, and those tagged 2 moved as one body. The undoped stacks' and crystalline oxides' values were calculated beforehand in the DFT code, with the same PAW files. A threshold shift is the vacuum step of a blank, which is the same stack with a layer of HfO₂, less this stack's. Each film's order is measured by the strongest Bragg peak of its outermost 12 cations, which is 1 in a perfect crystal. With only that many atoms, even a glass has a sizeable peak by chance. They are mostly atoms that are held during the melt, so either film can be less ordered nearer the layer. A cell counts only if a chain of bonds to oxygen joins the silica to the hafnia. By our own rule, a bond is within 1.25 times the sum of two covalent radii, or 3.1 Å for Ag, Cd, Hg, Tl, Pb, Bi and Po. This test wasn't applied to the blank's cells, or to those of the check against measurements. The blank's layer has as many cations as this one. What HSE06 adds to the blank is taken from a blank with eight.", "check_against_measurements": "At this dose the method failed its check. With La, Al and Y, mean shifts from the blank were 0.37 V off, where predicting no shift gives 0.29, though the three came out in the measured order. From the stack with no layer, which wasn't the check's zero, they were 0.20 V off. The measured values were interpolated or scaled from other doses, and the other elements and quantities are unchecked at this one. No measured shift was compared for V.", "limits": "There is no silicon channel, gate metal or fixed charge, and the layer was put at the interface by hand. The potentials have no explicit long-range electrostatics. PET-MAD's energies favour large dipoles more than r²SCAN's do, so it probably exaggerates differences between layers. The slab's free faces can set its gap. The melt's height is fixed by an assumed volume for each oxide, which the added thickness mostly repeats.", "zero_of_the_shifts": "The blank only adds HfO₂ to HfO₂, which should shift nothing, yet its vacuum step lies 0.41 ± 0.05 V from that of the stack with no layer, for an unknown cause. So the zero of these shifts is unsure by about that much, and those from the blank were mostly more negative than the measured ones.", "threshold_shift_of_all_cells_V": {"mean": -0.652, "standard_error": 0.079, "cells": 111, "mean_from_the_stack_with_no_layer": -0.259}, "r2SCAN": {"vacuum_step_hafnia_less_silica_eV": -0.784, "slab_gap_eV": 2.035, "highest_filled_state_shares": {"O": 0.95, "Si": 0.0, "Hf": 0.05, "V": 0.0}, "lowest_empty_state_shares": {"O": 0.25, "Si": 0.0, "Hf": 0.03, "V": 0.71}, "threshold_shift_V": -1.199, "largest_force_left_eV_per_angstrom": 0.104, "dopants": {"V": {"effective_coordination_number": 3.76, "oxygen_bond_angstrom": 1.709, "share_of_its_oxygens_on_Si": 0.23, "share_of_its_oxygens_on_Hf": 0.49}}, "strongest_Bragg_peak_of_the_outermost": {"Hf": 1.0, "Si": 0.71}, "fewest_bonds_to_cut_to_part_the_films": 5, "Si_O_Si_bridges": 43, "oxygens_on_one_Si": 10, "O_O_bonds": 0}, "structure_from_the_learned_potentials": {"cell_angstrom": [10.5, 10.5, 32.0], "elements": "O Si O O O O O O O O O O O Si Si Si O O Si Si O O O O Si Si O Si Si O Si O Si O O O O Si O Si Si O O O Si O O O O O Si O O O O O O O Si O Si O Si O O Si Si Si Si O O O Hf O O Hf Hf O O O O O O O O O O O O Hf O O O Hf O Hf O O O O O O Hf O Hf O O Hf Hf Hf O O Hf O O O Hf Hf O O O O Hf O Hf Hf O Hf O Hf O Hf O O Hf Hf O O O Hf O O O Hf O O O V O V O O O O V O O O O O V O O O V O V O V O O O O O O O V O O V O O O V V V", "tags": "011001110001000011001101111100011001001110000010100101100001111000110011111211222221112122211112112122211122112122221122112121221122211222111212111111111111111111111111111111111111111111", "positions_angstrom": [[9.02, 7.674, 6.265], [6.638, 8.196, 13.939], [3.129, 7.582, 10.897], [6.569, 7.898, 8.875], [5.704, 0.952, 7.917], [3.041, 9.198, 15.673], [6.581, 6.8, 13.08], [2.937, 1.573, 9.918], [7.184, 9.766, 6.327], [5.627, 4.313, 5.699], [6.888, 3.154, 7.584], [1.925, 5.212, 10.302], [9.786, 10.264, 6.225], [10.114, 6.482, 6.603], [3.222, 9.884, 6.545], [6.782, 3.162, 5.956], [9.286, 9.162, 18.356], [2.695, 6.667, 14.681], [4.653, 4.762, 6.965], [9.652, 3.538, 6.24], [5.694, 6.154, 10.613], [9.972, 9.237, 12.396], [3.261, 10.345, 8.097], [5.939, 2.775, 9.923], [5.747, 5.725, 12.176], [1.948, 6.815, 10.106], [1.929, 9.832, 10.386], [9.778, 7.823, 11.594], [9.175, 4.836, 8.862], [6.327, 1.685, 5.465], [5.993, 0.391, 6.393], [6.96, 10.057, 10.392], [3.02, 9.121, 11.39], [0.166, 2.249, 6.098], [3.303, 5.57, 6.54], [9.458, 6.762, 12.781], [5.41, 5.811, 7.931], [2.508, 6.942, 6.957], [4.436, 9.88, 11.234], [5.557, 2.879, 11.488], [7.692, 8.855, 9.566], [2.224, 7.022, 8.55], [3.272, 8.268, 6.465], [9.987, 6.098, 8.195], [8.67, 9.215, 6.756], [1.891, 0.118, 5.924], [8.494, 7.954, 10.641], [4.352, 3.371, 7.801], [5.929, 1.404, 12.072], [10.084, 5.055, 5.793], [0.534, 0.724, 6.627], [9.832, 4.482, 10.293], [1.067, 7.062, 6.246], [8.944, 8.849, 20.822], [3.328, 0.923, 18.432], [8.748, 9.251, 8.377], [8.274, 3.358, 5.384], [9.363, 3.619, 7.823], [5.638, 2.512, 8.39], [3.966, 3.204, 11.564], [5.943, 10.324, 11.652], [4.268, 5.748, 12.84], [0.757, 4.377, 11.04], [4.597, 10.316, 5.825], [0.81, 0.624, 8.257], [6.348, 6.304, 9.131], [2.678, 2.253, 11.366], [3.757, 5.482, 14.344], [2.168, 0.381, 9.147], [7.698, 5.417, 9.126], [6.263, 4.161, 12.191], [0.541, 7.373, 10.706], [5.669, 5.502, 22.598], [3.9, 3.342, 22.896], [3.856, 6.135, 23.103], [1.944, 0.807, 26.184], [8.983, 9.923, 22.518], [7.47, 6.28, 22.588], [3.693, 7.206, 26.615], [3.693, 10.013, 26.556], [7.192, 10.015, 26.564], [7.195, 1.956, 26.614], [3.694, 4.763, 26.561], [0.005, 6.197, 23.064], [10.038, 5.43, 20.404], [0.681, 2.739, 14.456], [8.934, 4.81, 24.608], [5.742, 4.408, 20.888], [8.942, 7.531, 24.8], [8.943, 0.809, 26.186], [5.442, 10.058, 24.602], [8.391, 3.535, 20.658], [4.991, 5.486, 15.404], [6.712, 2.495, 21.405], [1.923, 4.542, 21.592], [1.944, 6.058, 26.188], [9.942, 4.068, 18.115], [4.418, 7.835, 18.09], [8.932, 10.059, 24.602], [7.198, 9.046, 22.945], [7.191, 4.766, 26.569], [5.442, 4.81, 24.607], [5.445, 0.808, 26.187], [5.519, 10.248, 17.5], [1.252, 4.612, 19.58], [0.26, 8.922, 22.95], [3.693, 1.954, 26.614], [0.194, 3.394, 25.088], [3.789, 7.465, 20.004], [1.889, 9.71, 22.014], [1.941, 4.805, 24.605], [4.681, 3.405, 17.184], [3.695, 8.644, 25.085], [1.944, 2.279, 24.796], [5.444, 7.531, 24.802], [1.941, 10.054, 24.601], [8.393, 5.026, 19.189], [5.369, 9.348, 22.15], [0.191, 10.013, 26.553], [0.194, 7.206, 26.614], [7.016, 8.154, 17.611], [5.25, 7.372, 21.295], [0.194, 8.643, 25.084], [1.201, 2.851, 11.119], [7.194, 3.399, 25.091], [5.088, 0.399, 19.394], [7.195, 7.207, 26.616], [3.694, 3.395, 25.088], [5.553, 0.775, 21.531], [4.764, 3.999, 19.158], [0.195, 1.954, 26.613], [8.942, 6.06, 26.191], [5.446, 2.281, 24.802], [0.723, 0.767, 17.637], [9.041, 5.129, 22.455], [5.444, 6.059, 26.192], [8.944, 2.283, 24.8], [0.192, 4.764, 26.559], [7.705, 6.854, 19.778], [1.955, 6.207, 22.755], [2.555, 1.171, 22.105], [1.943, 7.528, 24.798], [0.138, 0.767, 22.131], [7.193, 8.648, 25.088], [8.963, 6.289, 17.528], [3.547, 2.794, 20.292], [3.898, 9.532, 20.446], [9.642, 9.256, 14.154], [9.434, 1.041, 19.683], [2.769, 2.821, 21.775], [2.564, 1.521, 12.831], [10.169, 3.288, 22.764], [0.548, 8.505, 14.953], [0.72, 2.737, 20.421], [5.898, 4.408, 16.518], [6.369, 9.438, 12.928], [3.589, 9.033, 22.992], [1.042, 9.873, 20.058], [7.046, 3.602, 15.797], [8.759, 4.227, 13.465], [9.912, 5.269, 13.628], [5.639, 8.264, 15.223], [5.96, 2.234, 19.434], [6.582, 9.471, 19.922], [2.263, 8.379, 14.568], [10.442, 5.412, 15.331], [10.366, 10.405, 18.957], [6.47, 4.911, 18.208], [7.963, 8.496, 19.473], [3.333, 5.462, 19.492], [9.548, 0.256, 14.602], [2.011, 3.264, 18.07], [2.564, 9.06, 12.955], [8.248, 1.266, 21.952], [2.148, 7.583, 21.234], [3.044, 4.015, 14.39], [2.193, 1.689, 17.494], [0.761, 4.898, 12.576], [7.063, 3.69, 22.99], [2.222, 2.461, 14.337], [1.13, 6.007, 17.957], [8.144, 8.408, 14.527], [2.696, 1.61, 15.812], [9.952, 2.17, 21.452], [5.568, 8.609, 17.019], [10.308, 5.446, 17.074]]}, "structure_after_r2SCAN": {"cell_angstrom": [10.5, 10.5, 32.0], "elements": "O Si O O O O O O O O O O O Si Si Si O O Si Si O O O O Si Si O Si Si O Si O Si O O O O Si O Si Si O O O Si O O O O O Si O O O O O O O Si O Si O Si O O Si Si Si Si O O O Hf O O Hf Hf O O O O O O O O O O O O Hf O O O Hf O Hf O O O O O O Hf O Hf O O Hf Hf Hf O O Hf O O O Hf Hf O O O O Hf O Hf Hf O Hf O Hf O Hf O O Hf Hf O O O Hf O O O Hf O O O V O V O O O O V O O O O O V O O O V O V O V O O O O O O O V O O V O O O V V V", "tags": "011001110001000011001101111100011001001110000010100101100001111000110011111211222221112122211112112122211122112122221122112121221122211222111212111111111111111111111111111111111111111111", "positions_angstrom": [[9.02, 7.674, 6.265], [6.602, 8.114, 13.871], [3.138, 7.591, 10.886], [6.569, 7.898, 8.875], [5.704, 0.952, 7.917], [3.006, 9.031, 15.697], [6.594, 6.722, 13.016], [2.945, 1.59, 9.87], [7.184, 9.766, 6.327], [5.627, 4.313, 5.699], [6.888, 3.154, 7.584], [1.938, 5.221, 10.291], [9.786, 10.264, 6.225], [10.114, 6.482, 6.603], [3.222, 9.884, 6.545], [6.782, 3.162, 5.956], [9.006, 8.808, 18.156], [2.652, 6.549, 14.62], [4.653, 4.762, 6.965], [9.652, 3.538, 6.24], [5.663, 6.116, 10.586], [9.93, 9.252, 12.388], [3.261, 10.345, 8.097], [5.94, 2.749, 9.924], [5.726, 5.666, 12.138], [1.955, 6.824, 10.104], [1.934, 9.853, 10.404], [9.774, 7.838, 11.575], [9.175, 4.836, 8.862], [6.327, 1.685, 5.465], [5.993, 0.391, 6.393], [6.962, 10.06, 10.367], [3.025, 9.124, 11.397], [0.166, 2.249, 6.098], [3.303, 5.57, 6.54], [9.458, 6.777, 12.761], [5.41, 5.811, 7.931], [2.508, 6.942, 6.957], [4.432, 9.891, 11.228], [5.568, 2.832, 11.487], [7.692, 8.854, 9.555], [2.224, 7.022, 8.55], [3.272, 8.268, 6.465], [9.987, 6.098, 8.195], [8.67, 9.215, 6.756], [1.891, 0.118, 5.924], [8.492, 7.946, 10.622], [4.352, 3.371, 7.801], [5.958, 1.369, 12.078], [10.084, 5.055, 5.793], [0.534, 0.724, 6.627], [9.841, 4.486, 10.287], [1.067, 7.062, 6.246], [8.691, 8.514, 20.611], [3.068, 0.6, 18.26], [8.748, 9.251, 8.377], [8.274, 3.358, 5.384], [9.363, 3.619, 7.823], [5.638, 2.512, 8.39], [3.978, 3.148, 11.575], [5.951, 10.3, 11.631], [4.24, 5.674, 12.785], [0.771, 4.379, 11.016], [4.597, 10.316, 5.825], [0.81, 0.624, 8.257], [6.348, 6.304, 9.131], [2.682, 2.23, 11.329], [3.696, 5.349, 14.266], [2.168, 0.381, 9.147], [7.698, 5.417, 9.126], [6.266, 4.118, 12.176], [0.55, 7.394, 10.703], [5.349, 5.131, 22.407], [3.641, 2.983, 22.692], [3.546, 5.774, 22.942], [1.633, 0.431, 25.993], [8.676, 9.554, 22.33], [7.155, 5.904, 22.424], [3.382, 6.829, 26.425], [3.382, 9.636, 26.366], [6.88, 9.638, 26.373], [6.884, 1.58, 26.424], [3.382, 4.387, 26.371], [-0.301, 5.828, 22.916], [9.767, 5.066, 20.253], [0.574, 2.662, 14.277], [8.622, 4.434, 24.417], [5.461, 4.046, 20.688], [8.631, 7.155, 24.609], [8.631, 0.433, 25.996], [5.131, 9.682, 24.412], [8.107, 3.15, 20.45], [4.928, 5.292, 15.322], [6.425, 2.125, 21.211], [1.635, 4.186, 21.451], [1.632, 5.681, 25.998], [9.724, 3.773, 17.922], [4.156, 7.514, 17.888], [8.621, 9.682, 24.411], [6.899, 8.681, 22.747], [6.88, 4.389, 26.379], [5.131, 4.433, 24.416], [5.133, 0.432, 25.997], [5.312, 9.938, 17.341], [1.005, 4.26, 19.458], [-0.041, 8.554, 22.754], [3.382, 1.577, 26.423], [-0.117, 3.018, 24.897], [3.488, 7.116, 19.802], [1.59, 9.344, 21.83], [1.63, 4.429, 24.415], [4.41, 3.118, 16.965], [3.384, 8.267, 24.894], [1.633, 1.903, 24.606], [5.132, 7.154, 24.612], [1.63, 9.678, 24.41], [8.165, 4.673, 19.028], [5.062, 8.974, 21.98], [-0.12, 9.637, 26.363], [-0.117, 6.829, 26.423], [6.758, 7.807, 17.435], [4.93, 6.998, 21.107], [-0.117, 8.266, 24.893], [1.22, 2.859, 11.096], [6.882, 3.023, 24.9], [4.806, 0.02, 19.226], [6.884, 6.831, 26.426], [3.383, 3.018, 24.897], [5.273, 0.397, 21.345], [4.498, 3.634, 18.968], [-0.116, 1.578, 26.422], [8.631, 5.684, 26.0], [5.134, 1.905, 24.611], [0.471, 0.415, 17.453], [8.738, 4.771, 22.306], [5.133, 5.682, 26.001], [8.632, 1.906, 24.609], [-0.119, 4.388, 26.368], [7.423, 6.482, 19.61], [1.65, 5.876, 22.596], [2.264, 0.811, 21.903], [1.632, 7.152, 24.608], [-0.16, 0.404, 21.935], [6.882, 8.272, 24.897], [8.755, 6.025, 17.417], [3.212, 2.492, 20.1], [3.614, 9.173, 20.269], [9.594, 9.194, 14.145], [9.176, 0.685, 19.504], [2.482, 2.466, 21.601], [2.527, 1.427, 12.745], [9.866, 2.918, 22.579], [0.524, 8.401, 14.873], [0.434, 2.382, 20.251], [5.705, 4.038, 16.349], [6.378, 9.366, 12.866], [3.275, 8.656, 22.807], [0.769, 9.51, 19.864], [6.763, 3.153, 15.575], [8.722, 4.217, 13.325], [9.875, 5.248, 13.557], [5.487, 8.096, 15.04], [5.63, 1.865, 19.256], [6.305, 9.081, 19.739], [2.241, 8.264, 14.542], [10.373, 5.332, 15.25], [10.091, 10.039, 18.771], [6.278, 4.482, 18.025], [7.688, 8.127, 19.286], [3.088, 5.106, 19.324], [9.524, 0.176, 14.646], [1.745, 2.932, 17.906], [2.574, 9.014, 12.963], [7.954, 0.895, 21.758], [1.857, 7.22, 21.044], [2.967, 3.887, 14.295], [1.921, 1.358, 17.33], [0.756, 4.904, 12.547], [6.752, 3.311, 22.798], [2.115, 2.343, 14.24], [0.896, 5.757, 17.93], [8.081, 8.359, 14.514], [2.471, 1.368, 15.652], [9.652, 1.804, 21.26], [5.32, 8.31, 16.849], [10.118, 5.208, 16.984]]}, "notes_on_the_results": {"note": "This is one small cell. Its step scatters from cell to cell by 0.6 to 1.2 V, depending on the layer, so only the mean of many is a prediction. A state's shares are as the DFT code divides it among the atoms, and another division would give other shares. In 27 of the 111 cells in the mean, cutting 3 bonds or fewer would part the two films. The other 84 have a mean shift of −0.61 ± 0.08 V."}, "run_times": ["melt and quench of 2 cells with the learned potential PET-MAD, 64 runs (186 atoms): 2,496 to 8,073 s each on 4 vCPUs (AMD EPYC, Intel Xeon).", "r²SCAN relaxation, 127 runs (186 atoms): 136 to 1,476 s each on 16 vCPUs (AMD EPYC, Intel Xeon).", "HSE06 single point, 4 runs (186 atoms): 783 to 1,793 s each on 16 vCPUs (AMD EPYC, Intel Xeon)."]}